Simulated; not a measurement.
{"formula": "LiSr3SbO6", "space_group": "R-3c", "property": "spin–orbit splittings at the band edges", "method": {"name": "r²SCAN with spin–orbit coupling", "program": "dft", "known_error": "In our tests on 11 semiconductors with no atom heavier than tellurium, r²SCAN's split-off energies were typically 5% under the measured ones (in Carrier and Wei, arXiv:cond-mat/0403409), while its gaps are usually too narrow, and its spin splittings have had only one test against measurement (Sakano et al., arXiv:1205.3005)."}, "notes": ["The bands, and so the gap, were made self-consistent with spin–orbit coupling, with no atom moved.", "The crystal has an inversion, which with time reversal keeps every level twofold, so no band's spins are split.", "Coordinates of k are in the reciprocal axes of the conventional cell.", "The remaining notes are on the crystal's structure and ground state.", "The gap in r²SCAN is typically 20 to 30% too narrow, by our tests."], "values": {"r²SCAN_gap_without_the_coupling_eV": 4.06, "r²SCAN_gap_with_the_coupling_eV": 4.06, "valence_top_at": "zone-boundary point k = (0.5, 0.5, 0)", "conduction_bottom_at": "Γ", "valence_spin_splitting_meV": 0, "valence_spin_splitting_coefficient_α_eV_Å": 0, "conduction_spin_splitting_meV": 0, "conduction_spin_splitting_coefficient_α_eV_Å": 0}, "structure": {"cell": {"a": 9.785, "c": 11.204}, "sites": [["Li", "6a", 0, 0, 0.25], ["Sr", "18e", 0.3517, 0, 0.25], ["Sb", "6b", 0, 0, 0], ["O", "36f", 0.0236, 0.1757, 0.3953]], "relaxed_in": "r²SCAN", "starting_structure": "a calculated one from the Materials Project"}, "ground_state": {"method": "r²SCAN", "program": "dft", "energy_above_hull_meV_per_atom": 0, "magnetic_order": "none"}, "notes_on_the_results": {"notes": ["Without the coupling, neither edge is a threefold level that lies clear of the other bands, so no split-off energy is given."]}, "run_times": {"this_property": ["r²SCAN+SOC single point with band energies (22 atoms, 32 k-points, with a search for the band edges over many further k-points): 13 s on 16 vCPUs (AMD EPYC)."]}}